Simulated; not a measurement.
{"formula": "NiRh4Cu", "space_group": "P4/mmm", "property": "Bader charges", "method": {"name": "r²SCAN, with Bader's analysis of the density", "program": "our DFT code", "known_error": "In our tests on over 100 crystals, our DFT code's and VASP's mean charges of an element differed by 0.01 e in the median, and by about 0.3 e at most, in perchlorates, where our DFT code's match a calculation with all the electrons."}, "notes": ["A Bader charge is not an oxidation state: in a salt it's usually smaller, and in an alloy it also counts how the atoms share the space.", "Our own script averages the atoms' charges, and gives any maximum of the density on a bond between two like atoms of a non-metal or metalloid to those atoms.", "Electrons between the atoms, as in an electride, count as an atom's unless the density has a maximum there.", "The remaining notes are on the crystal's structure and ground state.", "r²SCAN can give a metal moments that are too large, or that the real one lacks, and can choose the wrong order."], "caution": "The crystal's structure or ground state is in some doubt; see the notes after the results.", "structure": {"cell": {"a": 2.671, "c": 10.937}, "sites": [["Ni", "1a", 0, 0, 0], ["Rh", "2g", 0, 0, 0.3335], ["Rh", "2h", 0.5, 0.5, 0.1631], ["Cu", "1d", 0.5, 0.5, 0.5]], "relaxed_in": "r²SCAN", "starting_structure": "a calculated one from the Alexandria database"}, "values": {"mean_charges_e": {"Ni": 0.18, "Rh": -0.09, "Cu": 0.18}, "mean_basin_volumes_Å3": {"Ni": 10.7, "Rh": 14.1, "Cu": 10.8}}, "ground_state": {"method": "r²SCAN", "program": "our DFT code", "energy_above_hull_meV_per_atom": 64, "magnetic_order": "ferromagnetic", "kind_of_order_is_decided_in_this_method": false}, "notes_on_the_results": {"notes": ["The remaining notes are on the crystal's structure and ground state.", "The magnetic order is undecided, since the lowest states are too close to rank with confidence."]}, "run_times": {"this_property": ["Our DFT code, r²SCAN single point with Bader charges (6 atoms, 1,600 k-points, spin-polarised): 1.9 min on 4 vCPUs (AMD EPYC)."]}}